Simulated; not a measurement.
{"formula": "Hf2TiN", "space_group": "Immm", "property": "relaxed structure and formation energy", "method": {"name": "r²SCAN", "program": "dft", "known_error": "On compounds other than oxides and halides in our tests, it missed measured formation enthalpies by 0.06 eV per atom and volumes by 1.6% on average. Its competing phases and elements may have used one too. Put on one zero, their energies agreed within 0.13 meV per atom in nine of ten, but about one magnetic run in fifty ended in another state."}, "notes": ["A learned potential took the relaxation's first steps, and DFT finished it. No distortion of lower symmetry was looked for, except any that an order of spins or orbitals brings, so the crystal may be unstable against one.", "The values with spin–orbit coupling rest on a further run, with no atom moved. All the others leave it out.", "The hull is built from a list of measured and predicted phases of these elements, in the same method. Most of those were relaxed by a learned potential and then loosely by DFT, which in a few left the potential's cell as it was.", "In our tests the cohesive energies of 22 transition metals missed by 0.4 eV per atom on average, and a compound carries its elements' errors in proportion.", "The states at the Fermi level are averaged over about 0.1 eV.", "The formation energy is relative to hcp Hf, ω-Ti (lower in r²SCAN than its usual form) and N₂ molecules.", "Our list of phases has no other structure of this formula, so none was compared."], "structure": {"cell": {"a": 3.268, "b": 4.086, "c": 9.719}, "sites": [["Hf", "4i", 0, 0, 0.3443], ["Ti", "2a", 0, 0, 0], ["N", "2d", 0.5, 0, 0.5]], "relaxed_in": "r²SCAN", "before_relaxation": {"source": "a calculated one from the Alexandria database", "space_group": "Immm", "cell": {"a": 3.269, "b": 4.122, "c": 9.732}, "sites": [["Hf", "4i", 0, 0, 0.3444], ["Ti", "2a", 0, 0, 0], ["N", "2d", 0.5, 0, 0.5]]}}, "values": {"formation_energy_eV_per_atom": -1.024, "energy_above_hull_meV_per_atom": 60, "cohesive_energy_eV_per_atom": 6.57, "band_gap_eV": 0.0, "states_at_fermi_level_per_eV_per_atom": 0.45, "unenhanced_sommerfeld_coefficient_mJ_per_K2_per_mol_of_atoms": 1.06, "density_g_per_cm3": 10.72, "volume_Å3_per_atom": 16.22, "magnetic_order": "none", "formation_energy_with_spin_orbit_eV_per_atom": -1.025, "band_gap_with_spin_orbit_eV": 0.0, "states_at_fermi_level_with_spin_orbit_per_eV_per_atom": 0.45, "dimensions_of_bonding": 3, "is_polar": false, "nearest_neighbours_Å": {"Ti–N": 2.04, "Hf–N": 2.23}, "neighbours": {"Hf": "2 N at 2.23 Å (94° apart), 5 Ti (4 at 3.02 and 1 at 3.35 Å) and 7 Hf (1 at 3.03, 4 at 3.19 and 2 at 3.27 Å)", "Ti": "2 N at 2.04 Å (180° apart), 10 Hf (8 at 3.02 and 2 at 3.35 Å) and 2 Ti at 3.27 Å", "N": "2 Ti at 2.04 Å and 4 Hf at 2.23 Å [NTi₂Hf₄ octahedron, angles 86 to 94°]"}, "lowest_mixture_of_other_formulas": [{"formula": "Hf3N", "space_group": "P6_322", "share_of_atoms": 0.5, "formation_energy_eV_per_atom": -1.051, "structure_is_from": "Alexandria"}, {"formula": "HfTi2N", "space_group": "Cmmm", "share_of_atoms": 0.5, "formation_energy_eV_per_atom": -1.117, "structure_is_from": "OQMD"}], "energy_above_that_mixture_meV_per_atom": 60}, "notes_on_the_results": {"notes": ["No lower state came from starting with parallel or opposed spins."]}, "run_times": {"relaxation_and_ground_state": ["The learned potential PET-MAD, first guess at the structure, which DFT may not use (4 atoms): 14 s on 4 vCPUs (Intel Xeon).", "r²SCAN single point, 10 runs: from 6 s (4 atoms, 480 k-points, spin-polarised, light settings) to 22 s (8 atoms, 288 k-points, spin-polarised, light settings) on 4 vCPUs, summing to 2.0 min.", "r²SCAN relaxation, 2 runs (4 atoms): 9 s (576 k-points, 5 steps) and 22 s (3,200 k-points, 4 steps) on 4 vCPUs (AMD EPYC 9R45).", "r²SCAN single point with band energies (4 atoms, 648 k-points, bands at 512 k-points): 15 s on 4 vCPUs (Intel Xeon Gold 6455B).", "r²SCAN single point with density of states (4 atoms, 2,700 k-points): 65 s on 4 vCPUs (AMD EPYC 7R43).", "r²SCAN+SOC single point with density of states (4 atoms, 2,700 k-points): 55 s on 4 vCPUs (Intel Xeon 6975P-C).", "Together these used 20 vCPU-minutes."]}}